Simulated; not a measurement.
{"formula": "MoOCl2", "space_group": "C2/m", "property": "relaxed structure and ground state", "method": {"name": "B3LYP", "program": "dft", "in_general": "The crystal is relaxed with density functional theory in a plane-wave PAW code, using B3LYP, a hybrid functional that was fitted to molecules, with a fifth of exact exchange, with spin. DFT starts from a learned potential's guess (PET-MAD or PET-OMat) where that lies near the starting structure, and from the starting structure too where the guess goes far. A few collinear magnetic orders are tried wherever a moment survives, and the relaxation keeps the starting symmetry unless such an order lowers it. All this is at 0 K, for perfectly ordered crystals, without zero-point energy, spin–orbit coupling, a Hubbard U or long-range dispersion forces. Here r²SCAN relaxes each crystal first and searches its magnetic orders. B3LYP then relaxes it again on a coarser k-mesh, and its energy is corrected to the usual mesh by the change that r²SCAN shows between the two. In HSE06, where we tested it, that leaves an error of about 2 meV per atom in an insulator, and up to 20 in a metal. Where both functionals give a crystal no moments and a gap of over 0.15 eV, and r²SCAN shows that the coarser mesh displaces its structure, that is corrected in the same way."}, "notes": ["B3LYP began from r²SCAN's result, and ran on a coarser k-mesh. Its energy is corrected to the usual mesh by the change that r²SCAN shows between the two, which in a metal leaves it uncertain by 5 to 20 meV per atom."], "caution": "Some of these results are doubtful; see the notes after them.", "values": {"volume_Å3_per_atom": 29.36, "density_g_per_cm3": 2.59, "formation_energy_eV_per_atom": -1.436, "band_gap_eV": 0.0, "magnetic_order": "antiferromagnetic", "net_spin_moment_μB_per_formula_unit": 0.0, "largest_atomic_spin_moment_μB": 0.73}, "structure": {"cell": {"a": 19.11, "b": 3.783, "c": 6.707, "beta": 104.39}, "sites": [["Mo", "4i", 0, 0, 0.217], ["O", "4i", 0.5, 0, 0.2212], ["Cl", "4i", 0.0886, 0, 0.5628], ["Cl", "4i", 0.1046, 0, 0.0741]], "relaxed_in": "B3LYP", "starting_structure": "a calculated one from the Open Quantum Materials Database", "before_relaxation": {"space_group": "C2/m", "cell": {"a": 13.663, "b": 3.795, "c": 6.541, "beta": 105.26}, "sites": [["Mo", "4i", 0, 0, 0.2125], ["O", "4i", 0.4999, 0, 0.2186], ["Cl", "4i", 0.1245, 0, 0.5682], ["Cl", "4i", 0.1484, 0, 0.0819]]}}, "notes_on_the_results": {"notes": ["Relaxed MoOCl₂: space group C2/m, 8 atoms in the primitive cell, 29.36 Å³ per atom, 2.59 g/cm³", "Neighbours: Mo has 2 O at 1.89 Å (178° apart), 4 Cl (2 at 2.42 and 2 at 2.51 Å) and 1 Mo at 2.91 Å [MoO₂Cl₄ octahedron, angles 82 to 106°]. O has 2 Mo at 1.89 Å (178° apart). Cl1 has 2 Mo at 2.51 Å (98° apart). Cl2 has 2 Mo at 2.42 Å (74° apart).", "The strongest bonds, judged by their lengths, form layers, and the shortest contact between those is Cl–Cl at 6.06 Å.", "Formation energy: −1.436 eV per atom, from bcc Mo (space group Im-3m), O₂ molecules and Cl₂ molecules.", "Magnetism: antiferromagnetic, with no net moment. Spins are opposed in all of the Mo–Mo pairs at 2.91 Å and in 1/3 at 3.79 Å. The spins form alternating (001) layers, 2.8 to 3.7 Å apart. The pairs that O bridges at over 140° are Mo–O–Mo at 3.78 Å (178°), all parallel. The moments within atomic spheres, whose radii are about 0.4 of each atom's shortest bond and so grow with it, are Mo ±0.73, O ±0.05 μB. r²SCAN searched the magnetic orders from 13 collinear starts, and its best with opposed spins was then relaxed in B3LYP, as were parallel spins. In B3LYP it lies 63 meV per Mo below them, give or take 80 on these k-meshes, which is too little to rank them. In r²SCAN itself, the best order with opposed spins lies 7.2 meV per Mo below parallel spins.", "The d or f electrons can settle in several states. Started from orbitals that a U had ordered, they end 16 meV per atom lower than from the usual start, before B3LYP moves any atom, and that state is given. The U itself isn't in the result. In a metal so small a difference may come from the coarse k-mesh, so the other state may be the lower.", "r²SCAN had relaxed the crystal to 20.14 Å³ per atom.", "Band gap (B3LYP): none, so it is a metal."], "on_the_method": {"caveats": ["Its layers, chains or molecules are all but unbound in this functional, so its volume probably depends on where the relaxation stopped."]}}, "run_times": {"this_calculation": ["The learned potential PET-MAD, first guess at the structure, which DFT may not use (8 atoms): 11 s on 4 vCPUs (AMD EPYC).", "r²SCAN single point, 8 runs (8 atoms): from 7 s (135 k-points, light settings) to 3.5 min (80 k-points, spin-polarised) on 4 vCPUs (Intel Xeon), summing to 5.8 min.", "r²SCAN single point, 13 runs (spin-polarised): from 6 s (16 atoms, 64 k-points, light settings) to 3.3 min (8 atoms, 405 k-points) on 16 vCPUs, summing to 7.9 min.", "r²SCAN relaxation, 13 runs: from 46 s (16 atoms, 294 k-points, spin-polarised, 3 steps) to 5.5 min (8 atoms, 588 k-points, spin-polarised, 7 steps) on 16 vCPUs, summing to 32 min.", "r²SCAN+U single point, 8 runs: from 10 s (8 atoms, 135 k-points, light settings) to 2.1 min (8 atoms, 72 k-points, spin-polarised) on 4 vCPUs (Intel Xeon), summing to 5.1 min.", "r²SCAN+U single point, 13 runs (spin-polarised): from 8 s to 2.0 min (both of those: 16 atoms, 64 k-points, light settings) on 16 vCPUs (AMD EPYC), summing to 7.0 min.", "r²SCAN+U search for the lowest filling of the orbitals, 2 runs (spin-polarised, light settings): 15 s (16 atoms, 8 k-points) and 90 s (8 atoms, 16 k-points) on 4 vCPUs (Intel Xeon).", "B3LYP single point, 10 runs (8 atoms, 80 k-points, spin-polarised): 2.5 to 17 min each on 16 vCPUs, summing to 71 min.", "PBEsol+U single point, 6 runs (8 atoms, 16 k-points, spin-polarised): 3 to 7 s each on 4 vCPUs (Intel Xeon), summing to 28 s.", "PBEsol+U search for the lowest filling of the orbitals, 3 runs (8 atoms, 16 k-points, spin-polarised, light settings): 12 to 37 s each on 4 vCPUs (Intel Xeon), summing to 86 s.", "B3LYP relaxation, 4 runs (8 atoms, 80 k-points, spin-polarised): from 9.2 min (2 steps) to 3.7 h (40 steps) on 16 vCPUs, summing to 6.2 h.", "Together these used 132 vCPU-hours."]}}